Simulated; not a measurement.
{"formula": "TmCo2B2C", "space_group": "I4/mmm", "property": "surface energy and work function", "of": {"face": "(1 1 2)", "termination": "B, with TmCo2C at 0.62 Å beneath it as cut"}, "method": {"name": "r²SCAN on a slab", "program": "our DFT code", "known_error": "In our r²SCAN tests on four faces of Fe and Ni, work functions were 0.25 to 1.0 eV too low, and Fe's mean surface energy matched measurement; other magnets' are untested."}, "notes": ["The slab was started in the crystal's magnetic order, and no other was tried at the face.", "The surface stress is rough: in our test on one face of a metal, it went from 0.8 to 1.9 N/m with the mesh and the thickness.", "The moments are sizes, for each element's outermost atoms, however deep those lie. Each is within a sphere whose radius is about 0.4 of its atom's shortest bond, so a change in that bond at the face changes the value by that alone.", "The slab is bare and stoichiometric. A learned potential (PET-OMat) chose its cut and starting positions, from which r²SCAN relaxed it. A reconstruction may have been missed, and no other thickness was tried.", "The remaining notes are on the crystal's structure and ground state.", "Tm is calculated as trivalent, with its 4f electrons held in the core, so their moment and levels are left out. Its PAW file is pslibrary's, regenerated with an added f projector that was set by agreement with VASP.", "r²SCAN puts the magnetic metals Cr, Fe and Co too low in energy beside many of their compounds, so one that has been made can seem unstable, most of all where that element is among its competing phases.", "r²SCAN can give a metal moments that are too large, or that the real one lacks, and can choose the wrong order."], "values": {"surface_energy_J_per_m2": 1.89, "work_function_eV": 4.08, "tensile_surface_stress_averaged_over_directions_N_per_m": 0.7, "outer_atoms_move_out_from_slab_middle_A": {"B": -0.19}, "moment_within_spheres_of_topmost_atoms_μB": {"Co": 1.4}, "their_moment_within_spheres_in_the_crystal_μB": {"Co": 0.98}}, "structure": {"cell": {"a": 3.442, "c": 10.607}, "sites": [["Tm", "2a", 0, 0, 0], ["Co", "4d", 0, 0.5, 0.25], ["B", "4e", 0, 0, 0.3588], ["C", "2b", 0, 0, 0.5]], "relaxed_in": "r²SCAN", "starting_structure": "a calculated one from the Materials Project", "slab": {"atoms": 60, "thickness_A": 11.1, "surface_cell": {"a": 4.87, "b": 11.67, "gamma": 90.0}}}, "ground_state": {"method": "r²SCAN", "program": "our DFT code", "energy_above_hull_meV_per_atom": 22, "magnetic_order_without_4f_moments": "antiferromagnetic"}, "notes_on_the_results": {"notes": ["The cut breaks 14.1 Co–B (2.07 Å), 14.1 Tm–Co (3.16 Å), 7.0 Co–Co (2.43 Å), 7.0 Tm–C (2.43 Å) and 7.0 Tm–Tm (3.44 Å) bonds per nm², besides 14.1 Tm–B (2.86 Å) contacts, for the two new faces together."]}, "run_times": {"this_property": ["The learned potential PET-OMat, first guess at the structure, which DFT may not use (12 atoms): 12 s on 4 vCPUs (Intel Xeon).", "The learned potential PET-OMat, screening and relaxations of candidate slabs, 3 runs (at most 96 atoms): from 67 s (1 face) to 3.7 min (12 faces) on 16 vCPUs, summing to 6.1 min.", "Our DFT code, r²SCAN relaxation in a fixed cell, 4 runs (spin-polarised, cell with vacuum): from 96 s (24 atoms, 121 k-points, 7 steps) to 18 min (96 atoms, 24 k-points, 8 steps) on 16 vCPUs (Intel Xeon), summing to 41 min.", "Our DFT code, r²SCAN single point, 8 runs (spin-polarised): from 32 s (12 atoms, 1,792 k-points) to 21 min (96 atoms, 40 k-points, cell with vacuum) on 16 vCPUs (Intel Xeon), summing to 43 min.", "Together these used 24 vCPU-hours.", "These runs were for 4 cuts of its faces together."]}}